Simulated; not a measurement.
{"formula": "CuZn2(AsO4)2", "space_group": "P-1", "property": "surface energy and band edges", "of": {"face": "(0 1 1)", "termination": "Zn, with O at 0.45 Å beneath it as cut"}, "method": {"name": "r²SCAN on a slab, with HSE06 for the band edges that are marked so", "program": "dft", "known_error": "Magnets with a gap are untested, and on ten faces of other crystals ionisation energies were on average 0.8 eV too low in r²SCAN and 0.4 eV off in HSE06, and up to 1.7 and 1.1 too low."}, "notes": ["The slab was started in the crystal's magnetic order, and no other was tried at the face.", "The band edges are the crystal's own, and leave out the face's states in the gap.", "The moments are sizes, for each element's outermost atoms, however deep those lie. Each is within a sphere whose radius is about 0.4 of its atom's shortest bond, so a change in that bond at the face changes the value by that alone.", "The cut breaks 11.7 Zn–O (2.01 to 2.13 Å) bonds per nm², for the two new faces together.", "The slab's atoms weren't shaken in DFT, so any distortion that orders the orbitals at the face may have been missed. In our tests with a U on six faces whose ions have a choice of orbitals, shaking lowered two surface energies, by 12 and 23%.", "The slab is bare and stoichiometric. A learned potential (PET-OMat) chose its cut and starting positions, from which r²SCAN relaxed it, with its middle held. A reconstruction may have been missed.", "The remaining notes are on the crystal's structure and ground state.", "r²SCAN can choose the wrong magnetic order, or give one to a crystal that really has none."], "caution": "The crystal's structure or ground state is in some doubt; see the notes after the results.", "structure": {"cell": {"a": 5.072, "b": 5.303, "c": 6.69, "alpha": 69.7, "beta": 86.91, "gamma": 67.95}, "sites": [["Cu", "1a", 0, 0, 0], ["Zn", "2i", 0.2707, 0.2364, 0.3132], ["As", "2i", 0.3639, 0.3602, 0.7752], ["O", "2i", 0.1319, 0.6985, 0.6521], ["O", "2i", 0.2329, 0.2073, 0.0068], ["O", "2i", 0.3164, 0.6284, 0.1666], ["O", "2i", 0.4096, 0.1543, 0.6215]], "relaxed_in": "r²SCAN", "starting_structure": "a measured one from the Crystallography Open Database", "slab": {"atoms": 130, "thickness_A": 22.7, "surface_cell": {"a": 5.07, "b": 13.63, "gamma": 97.6}}}, "values": {"surface_energy_J_per_m2": 0.64, "ionisation_energy_eV": 6.98, "electron_affinity_eV": 5.17, "ionisation_energy_hse06_eV": 8.11, "electron_affinity_hse06_eV": 4.03, "gap_at_face_eV": 1.63, "filled_surface_states_above_valence_top_eV": 0.19, "tensile_surface_stress_averaged_over_directions_N_per_m": -1.2, "outer_atoms_move_out_from_slab_middle_A": {"Zn": -0.67}, "moment_within_spheres_of_topmost_atoms_μB": {"Cu": 0.68}, "their_moment_within_spheres_in_the_crystal_μB": {"Cu": 0.69}}, "ground_state": {"method": "r²SCAN", "program": "dft", "energy_above_hull_meV_per_atom": 0, "magnetic_order": "antiferromagnetic"}, "notes_on_the_results": {"notes": ["The remaining notes are on the crystal's structure and ground state.", "Without a U, the gap in r²SCAN of a compound with moments on an open d shell can be several times too narrow."]}, "run_times": {"this_property": ["The learned potential PET-OMat, first guess at the structure, which DFT may not use (26 atoms): 10 s on 4 vCPUs (AMD EPYC).", "The learned potential PET-OMat, screening and relaxations of candidate slabs, 5 runs: from 16 s (at most 96 atoms) to 11 min (at most 200 atoms, 6 faces) on 16 vCPUs, summing to 26 min.", "r²SCAN relaxation in a fixed cell, 6 runs (spin-polarised, cell with vacuum): from 53 s (52 atoms, 8 k-points, 5 steps) to 4.7 min (130 atoms, 8 k-points, 4 steps) on 16 vCPUs (AMD EPYC), summing to 16 min.", "r²SCAN single point, 12 runs (spin-polarised): from 12 s (26 atoms, 48 k-points) to 2.5 min (156 atoms, 6 k-points, cell with vacuum) on 16 vCPUs (AMD EPYC), summing to 11 min.", "r²SCAN single point with band energies, 4 runs (spin-polarised): from 9 s (26 atoms, 24 k-points, bands at 1 k-point) to 5.6 min (130 atoms, 8 k-points, bands at 22 k-points, cell with vacuum) on 16 vCPUs (AMD EPYC), summing to 13 min.", "HSE06 single point with band energies (26 atoms, 24 k-points, bands at 1 k-point, spin-polarised): 56 s on 16 vCPUs (AMD EPYC).", "HSE06 single point, 2 runs (spin-polarised, cell with vacuum): 36 min (52 atoms, 6 k-points) and 71 min (78 atoms, 3 k-points) on 16 vCPUs (AMD EPYC).", "HSE06 single point (104 atoms, 4 k-points, spin-polarised, cell with vacuum): 4.4 h on 32 vCPUs (Intel Xeon).", "Together these used 186 vCPU-hours.", "These runs were for 3 cuts of its faces together."]}}